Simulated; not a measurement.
{"formula": "Zr2Ga2Al", "space_group": "C2/m", "property": "plasma frequency and Fermi velocity", "method": {"name": "r²SCAN", "program": "The DFT code and BoltzTraP2 26.3.1", "known_error": "In our tests on 28 metals, its plasma frequencies missed the measured ones by 13% in the median and were mostly too high, most of all in the magnets Fe and FeSn, at 1.7 and 2.6 times the measured."}, "notes": ["BoltzTraP2 interpolated the bands from 2286 irreducible k-points. The sums over the Fermi surface are at 300 K, without spin–orbit coupling. The plasma frequency is Drude's, unscreened. All electrons are taken to have one mean free path λ, which isn't calculated. Correlations that make electrons heavier are left out."], "caution": "The crystal's structure or ground state is in some doubt; see the notes after the results.", "values": {"plasma_frequency_eV": 3.19, "rms_fermi_velocity_1e5_m_per_s": 4.21, "resistivity_times_mean_free_path_1e-16_ohm_m2": 21.2, "lowest_plasma_frequency_eV": 2.47, "highest_plasma_frequency_eV": 3.99, "resistivity_times_mean_free_path_along_best_axis_1e-16_ohm_m2": 13.6, "resistivity_times_mean_free_path_along_worst_axis_1e-16_ohm_m2": 34.1}, "structure": {"cell": {"a": 10.382, "b": 3.971, "c": 9.883, "beta": 116.11}, "sites": [["Zr", "4i", 0.0114, 0, 0.18], ["Zr", "4i", 0.1913, 0, 0.6097], ["Ga", "4i", 0.3639, 0, 0.9392], ["Ga", "4i", 0.4621, 0, 0.6033], ["Al", "4i", 0.2923, 0, 0.1681]], "relaxed_in": "r²SCAN", "starting_structure": "a calculated one from the Alexandria database"}, "ground_state": {"method": "r²SCAN", "program": "dft", "energy_above_hull_meV_per_atom": 19, "magnetic_order": "none"}, "notes_on_the_results": {"notes": ["The plasma frequency is 3.99 eV at 10° from the normal to the ab plane, 2.92 at 10° from a and 2.47 along b, with a root mean square of 3.19. On their own k-mesh, these sums have 0.40 states per eV and atom at the Fermi level.", "The resistivity times λ is 13.6 × 10⁻¹⁶ Ω m² at 12° from the normal to the ab plane, 25.7 at 12° from a and 34.1 along b, with a harmonic mean of 21.2.", "The remaining notes are on the crystal's structure and ground state.", "The crystal lies 19 meV per atom above another structure of this formula, one built by analogy with a form of Hf₂Ga₂Al, in space group Fdd2."]}, "run_times": {"this_property": ["r²SCAN single point with band energies, 7 runs (10 atoms, 288 k-points): from 11 s (bands at 320 k-points) to 43 s (bands at 2,286 k-points) on 16 vCPUs, summing to 2.6 min.", "BoltzTraP2, band interpolation and Boltzmann transport, 4 runs (10 atoms, 6 bands): from 3 s (134 irreducible k-points) to 27 s (2,286 irreducible k-points) on 4 vCPUs (AMD EPYC), summing to 39 s.", "Together these used 44 vCPU-minutes."]}}